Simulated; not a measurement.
{"formula": "Dy3CuSiS7", "space_group": "P6_3", "property": "band gap", "method": {"name": "HSE06, without phonons or spin–orbit coupling", "program": "our DFT code", "known_error": "In our tests on 80 compounds of Cu or Ag, HSE06 missed the measured gap by 0.35 eV on average, and was usually too narrow."}, "notes": ["HSE06's band edges were sought on its k-mesh, at points where the ground state's bands lie at or near their edges, and where its own levels pointed to a narrower gap. So a place that symmetry doesn't fix is usually taken from those bands, and is only rough.", "Real 4f levels can lie within the gap, and absorb light below it.", "Coordinates of k are in the reciprocal axes of the conventional cell.", "The remaining notes are on the crystal's structure and ground state.", "Dy is calculated as trivalent, with its 4f electrons held in the core, so their moment and levels are left out. Its PAW file is pslibrary's, regenerated with an added f projector that was set by agreement with VASP."], "structure": {"cell": {"a": 9.862, "c": 5.689}, "sites": [["Dy", "6c", 0.1291, 0.3574, 0], ["Cu", "2a", 0, 0, 0.4563], ["Si", "2b", "1/3", "2/3", 0.5892], ["S", "2b", "1/3", "2/3", 0.2201], ["S", "6c", 0.0943, 0.257, 0.4721], ["S", "6c", 0.1067, 0.5833, 0.7378]], "relaxed_in": "r²SCAN", "starting_structure": "a calculated one from the Materials Project"}, "values": {"band_gap_eV": 2.72, "gap_type": "indirect", "valence_top_at": "near k = (0, 0, 0.25)", "conduction_bottom_at": "K", "least_direct_gap_eV": 2.95, "least_direct_gap_at": "near k = (0.32, 0.24, 0)"}, "ground_state": {"method": "r²SCAN", "program": "our DFT code", "energy_above_hull_meV_per_atom": 0, "band_gap_eV": 2.05, "magnetic_order_without_4f_moments": "none"}, "run_times": {"this_property": ["Our DFT code, HSE06 single point with band energies (24 atoms, 36 k-points, bands at 4 k-points): 7.3 min on 16 vCPUs (AMD EPYC)."]}}